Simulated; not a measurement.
{"formula": "Y3Ni3Zn8", "space_group": "Immm", "property": "electric field gradients and quadrupole couplings", "method": {"name": "r²SCAN", "program": "our DFT code", "known_error": "In our tests on 74 crystals, 83 quadrupole couplings of various elements lay typically 10% from the measured ones, and within 25% four times in five, though small ones can be far off."}, "notes": ["The gradients are for atoms at rest. Vzz is the tensor's principal value of largest size. A coupling is the size of eQVzz/h, for the isotope's tabulated quadrupole moment Q (Stone, IAEA, INDC(NDS)-0833, 2021). A site's number counts its element's sites in the structure's order."], "caution": "Some of these results are doubtful; see the notes after them.", "structure": {"cell": {"a": 4.163, "b": 9.055, "c": 12.265}, "sites": [["Y", "2a", 0, 0, 0], ["Y", "4i", 0, 0, 0.3222], ["Ni", "2d", 0.5, 0, 0.5], ["Ni", "4h", 0, 0.2095, 0.5], ["Zn", "8l", 0, 0.2831, 0.1158], ["Zn", "8l", 0, 0.3574, 0.3308]], "relaxed_in": "r²SCAN", "starting_structure": "a calculated one from the Alexandria database"}, "values": {"sites": {"Y1": {"Vzz_1e21_V_per_m2": 3.25, "asymmetry": 0.89}, "Y2": {"Vzz_1e21_V_per_m2": 3.85, "asymmetry": 0.91}, "Ni1": {"Vzz_1e21_V_per_m2": -0.83, "asymmetry": 0.43, "isotope": "61Ni", "quadrupole_coupling_size_MHz": 3.24, "highest_NQR_line_MHz": 1.67}, "Ni2": {"Vzz_1e21_V_per_m2": 2.07, "asymmetry": 0.87, "isotope": "61Ni", "quadrupole_coupling_size_MHz": 8.1, "highest_NQR_line_MHz": 4.54}, "Zn1": {"Vzz_1e21_V_per_m2": 4.28, "asymmetry": 0.8, "Vzz_axis": "at 81° to its shortest bond (to Ni)", "isotope": "67Zn", "quadrupole_coupling_size_MHz": 12.6, "highest_NQR_line_MHz": 3.46}, "Zn2": {"Vzz_1e21_V_per_m2": -4.31, "asymmetry": 0.54, "Vzz_axis": "at 15° to its shortest bond (to Ni)", "isotope": "67Zn", "quadrupole_coupling_size_MHz": 12.7, "highest_NQR_line_MHz": 3.63}}}, "ground_state": {"method": "r²SCAN", "program": "our DFT code", "energy_above_hull_meV_per_atom": 44, "magnetic_order": "none"}, "notes_on_the_results": {"notes": ["The gradient at Ni1 and Ni2 is less sure than the known error says. In our repeats of gradients over 0.3 × 10²¹ V/m² that passed our other checks, our DFT code's and VASP's sizes differed by over a quarter at 17 of 48 sites of Ni and 12 of 44 of Ir, against 4% of all others.", "At Y1, Y2, Ni1 and Ni2, a coarser mesh of k-points may change the gradient by up to a quarter, or by 0.04 × 10²¹ V/m² where it is small.", "Where the asymmetry is near 1, Vzz's sign and axis say little."]}, "run_times": {"this_property": ["Our DFT code, r²SCAN single point with electric field gradients, 2 runs (14 atoms): 21 s (400 k-points) and 33 s (864 k-points) on 16 vCPUs (AMD EPYC)."]}}